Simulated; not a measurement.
{"formula": "LaCeO2Cl2", "space_group": "P4mm", "property": "Bader charges", "method": {"name": "r²SCAN+U (U = 1 eV on Ce), with Bader's analysis of the density", "program": "our DFT code", "known_error": "In our tests on over 100 crystals, our DFT code's and VASP's mean charges of an element differed by 0.01 e in the median, and by about 0.3 e at most, in perchlorates, where our DFT code's match a calculation with all the electrons."}, "notes": ["A Bader charge is not an oxidation state: in a salt it's usually smaller, and in an alloy it also counts how the atoms share the space.", "Our own script averages the atoms' charges, and gives any maximum of the density on a bond between two like atoms of a non-metal or metalloid to those atoms.", "The remaining notes are on the crystal's structure and ground state.", "In our tests on UO₂, CeO₂ and CeF₃, the gap in r²SCAN+U was about 1 to 3 eV too narrow (against the measured gaps in Chen and Kaltsoyannis, J. Phys. Chem. C 126, 11426, 2022; Lukens et al., Chemical Science, 2023; and Itoh et al., Journal of Luminescence, 2009).", "r²SCAN+U can choose the wrong magnetic order, or give one to a crystal that really has none."], "caution": "The crystal's structure or ground state is in some doubt; see the notes after the results.", "values": {"mean_charges_e": {"La": 2.13, "Ce": 2.12, "O": -1.34, "Cl": -0.79}, "mean_basin_volumes_Å3": {"La": 18.9, "Ce": 18.5, "O": 12.8, "Cl": 26.7}}, "structure": {"cell": {"a": 4.099, "c": 6.923}, "sites": [["La", "1a", 0, 0, 0], ["Ce", "1b", 0.5, 0.5, 0.3481], ["O", "2c", 0.5, 0, 0.1768], ["Cl", "1a", 0, 0, 0.5429], ["Cl", "1b", 0.5, 0.5, 0.8064]], "relaxed_in": "r²SCAN+U (U = 1 eV on Ce)", "starting_structure": "a calculated one from the Open Quantum Materials Database"}, "ground_state": {"method": "r²SCAN+U", "program": "our DFT code", "energy_above_hull_meV_per_atom": 1, "magnetic_order": "ferromagnetic", "kind_of_order_is_decided_in_this_method": false}, "notes_on_the_results": {"notes": ["The remaining notes are on the crystal's structure and ground state.", "The magnetic order is undecided, since the lowest states are too close to rank with confidence.", "The gap depends on the order: in r²SCAN+U and on the same k-points, another state, with opposed spins and no net moment, has a gap that is 0.15 eV wider."]}, "run_times": {"this_property": ["Our DFT code, r²SCAN+U single point with Bader charges (6 atoms, 336 k-points, spin-polarised): 58 s on 4 vCPUs (Intel Xeon)."]}}